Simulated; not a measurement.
{"formula": "Ba3LaZnWReO12", "space_group": "R3m", "property": "band gap", "method": {"name": "HSE06, without phonons or spin–orbit coupling, but for the values that name the coupling", "program": "dft", "known_error": "In our tests on 25 oxides of early transition metals to which it gave 2 to 4 eV, HSE06 missed the measured gap, mostly an edge of absorption, by 0.4 eV on average, and was usually too wide."}, "notes": ["HSE06's band edges were sought on its k-mesh, at points where the ground state's bands lie at or near their edges, and where its own levels pointed to a narrower gap. So a place that symmetry doesn't fix is usually taken from those bands, and is only rough.", "The change that spin–orbit coupling makes to the gap is from HSE06 made self-consistent with it.", "Coordinates of k are in the reciprocal axes of the conventional cell."], "structure": {"cell": {"a": 5.68, "c": 27.595}, "sites": [["Ba", "3a", 0, 0, 0], ["Ba", "3a", 0, 0, 0.1618], ["Ba", "3a", 0, 0, 0.577], ["La", "3a", 0, 0, 0.7503], ["Zn", "3a", 0, 0, 0.8709], ["W", "3a", 0, 0, 0.4453], ["Re", "3a", 0, 0, 0.29], ["O", "9b", 0.1577, 0.8423, 0.3243], ["O", "9b", 0.1659, 0.8341, 0.4877], ["O", "9b", 0.1713, 0.8287, 0.078], ["O", "9b", 0.1766, 0.8234, 0.9131]], "relaxed_in": "r²SCAN", "starting_structure": "a calculated one from the Materials Project"}, "values": {"band_gap_eV": 3.59, "gap_type": "indirect", "valence_top_at": "near k = (0, 0.14, 1.25)", "conduction_bottom_at": "zone-boundary point k = (0, 0.5, 1)", "least_direct_gap_eV": 3.65, "least_direct_gap_at": "zone-boundary point k = (0.5, 0, 0.5)", "band_gap_with_spin_orbit_eV": 3.53, "least_direct_gap_with_spin_orbit_eV": 3.59}, "ground_state": {"method": "r²SCAN", "program": "dft", "energy_above_hull_meV_per_atom": 61, "band_gap_eV": 2.62, "band_gap_with_spin_orbit_eV": 2.55, "magnetic_order": "none"}, "run_times": {"this_property": ["HSE06 single point with band energies, 2 runs (19 atoms): 30 s (16 k-points, bands at 2 k-points) and 33 s (32 k-points, bands at 1 k-point) on 16 vCPUs (Intel Xeon).", "HSE06+SOC single point with band energies (19 atoms, 16 k-points, bands at 2 k-points): 5.8 min on 16 vCPUs (Intel Xeon).", "Together these used 1.8 vCPU-hours."]}}